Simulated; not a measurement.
{"material": "amorphous Si₆₀Mg₄₀ oxynitride with 51% N", "nominal_atomic_percent": {"Mg": 17.58, "N": 28.58, "O": 27.46, "Si": 26.37}, "how_its_cells_were_made": "The learned potential PET-MAD-S 1.6 cooled 6 melts of about 99 atoms (starting temperature 3700 to 4200 K) at 81 to 91 K/ps, with its pressure corrected to DFT's, to 45% of their starting temperature, and then to 300 K in a few ps. VASP, in r²SCAN+rVV10 without spin, then relaxed each glass's atoms and volume at 0 K. Springs kept the hot anions from pairing. So fast a quench leaves more disorder than a real glass has, and the composition may really crystallise or unmix.", "cells": 6, "density": {"method": "The volume that VASP's r²SCAN+rVV10 gave after the learned potential's quench.", "known_error": "It was 4% from the measured density (root mean square) in 45 oxide glasses and dense films.", "g_per_cm3": 2.93}, "thermal_conductivity": {"method": "Calculated by the harmonic theory of Allen and Feldman, in r²SCAN+rVV10 without spin, by our plane-wave PAW DFT code. That relaxed each cell's atoms again at its volume, to 0.003 eV/Å, and found its force constants by perturbation theory, at 500 eV and Γ. They were interpolated to 4×4×4 wavevectors, with the long-ranged forces of the Born charges. A mode's diffusivity sums its couplings to the others by the heat flux, and we gave that sum's delta function a Gaussian's standard deviation of 1.5 to 1.6 meV, which is four spacings of the lower half of the modes. The modes have Bose–Einstein statistics, and the structure is frozen at every temperature. Anharmonicity, the long free paths of sound waves, any electrons' heat and a film's interfaces are left out.", "known_error": "It usually reads low, and it failed its check on films. For about 55 bulk oxide glasses at room temperature, it gave a median 0.8 of the measured value, and 0.65 to 1.1 for eight in ten. About a quarter of those were measured as diffusivities, which we multiplied by our own heat capacities. For 19 oxide and nitride films the median was 0.8 too, but that range was 0.5 to 1.6, and it predicted the changes between one laboratory's films no better than assuming none. In–Zn and In–Ga–Zn oxides read 0.45 to 0.75, and no oxide of Hf or Zr could be checked. Other temperatures are nearly unchecked, and the cold values can be much lower still, as Si₃N₄'s was at 100 K.", "numerical_tests": "In tests on three to fourteen oxide cells each, other k-points, a higher cutoff or HSE06 moved the value at 300 K by under 2%. Twice the atoms moved Al₂O₃'s by 2%, and SiO₂'s by −1 ± 8%. VASP's force constants, with our own sum, agreed within 3% in two cells.", "cautions": ["Some of these results are doubtful; see the notes after them."], "at_300_k_w_per_m_k": 1.23, "its_standard_error_over_the_cells": 0.02, "by_cell_at_300_k_w_per_m_k": {"1": 1.18, "2": 1.23, "3": 1.22, "4": 1.2, "5": 1.32, "6": 1.23}, "thermal_diffusivity_at_300_k_mm2_per_s": 0.545, "by_temperature_w_per_m_k": {"100 K": 0.508, "150 K": 0.782, "200 K": 0.981, "250 K": 1.12, "300 K": 1.23, "400 K": 1.37, "500 K": 1.45, "600 K": 1.5}, "notes_on_the_results": {"cautions": ["In cells 4 and 5, halving or doubling the Gaussian changes the value at 100 K by 11%."]}}, "minimum_thermal_conductivity": {"method": "Cahill and Pohl's formula, for comparison, with the speeds of sound from Voigt's averages of VASP's r²SCAN+rVV10 elastic constants. For those a learned potential proposed how the ions follow a strain.", "known_error": "For about 75 oxides and nitrides, the value at 300 K was a median 1.0 times the measured one, and 0.7 to 1.6 for eight in ten. Such cells' Young's moduli average about a fifth under the measured ones, so the speeds are probably a tenth low.", "longitudinal_and_transverse_speeds_km_per_s": [8.13, 4.64], "at_300_k_w_per_m_k": 1.4, "at_high_temperature_w_per_m_k": 1.9}, "thermodynamics": {"method": "Our harmonic sums over the same r²SCAN+rVV10 modes of our DFT code, at constant volume.", "known_error": "They weren't checked against measurements. They leave out anharmonicity, expansion, the glass transition and the configurational entropy.", "heat_capacity_j_per_g_k": {"100 K": 0.23, "150 K": 0.401, "200 K": 0.548, "250 K": 0.671, "300 K": 0.77, "400 K": 0.913, "500 K": 1.01, "600 K": 1.07}, "vibrational_entropy_at_300_k_j_per_k_and_mole_of_atoms": 13.0, "zero_point_energy_mev_per_atom": 97.1}, "vibrations": {"method": "Our sums over the same harmonic r²SCAN+rVV10 modes and Allen–Feldman diffusivities of our DFT code, with the cells pooled. A participation ratio is 1 where all atoms share a mode's energy equally.", "known_error": "They weren't checked against measurements. In four cells of various glasses, VASP's wavenumbers agreed within about 5 cm⁻¹ (root mean square). So small a cell describes the lowest band poorly, and overstates a localised mode's participation ratio.", "columns": ["per cent of the modes", "their mean diffusivity in mm²/s", "per cent of the conductivity at 300 K", "their mean participation ratio at Γ", "per cent of the infrared intensity at Γ, by the Born charges of every cell"], "by_wavenumber_per_cm": {"0 to 100": [2.3, 1.402, 9.5, 0.26, 0.4], "100 to 200": [10.9, 0.753, 23.1, 0.39, 2.1], "200 to 300": [14.6, 0.645, 24.7, 0.42, 3.5], "300 to 400": [14.1, 0.561, 18.6, 0.48, 5.6], "400 to 500": [12.7, 0.443, 11.6, 0.47, 9.3], "500 to 600": [10.2, 0.347, 6.1, 0.39, 9.2], "600 to 700": [7.1, 0.235, 2.4, 0.3, 5.9], "700 to 800": [6.2, 0.171, 1.2, 0.21, 12.4], "800 to 900": [7.0, 0.188, 1.2, 0.2, 18.8], "900 to 1000": [7.0, 0.214, 1.0, 0.18, 17.9], "1000 to 1100": [5.1, 0.25, 0.6, 0.14, 10.2], "1100 to 1200": [2.4, 0.171, 0.2, 0.07, 3.8], "1200 to 1300": [0.4, 0.038, 0.0, 0.02, 0.8], "1300 to 1400": [0.1, 0.048, 0.0, 0.02, 0.3]}}, "dielectric_response": {"method": "Perturbation theory in r²SCAN+rVV10 by our DFT code, on a shifted 2×2×2 mesh, with the ions' part from the harmonic modes at Γ. One soft mode can dominate that part in a cell, so these are medians over every cell.", "known_error": "These weren't themselves checked against measurements. In 356 oxide cells both constants were a median 2% above those of a method in VASP, whose static constant erred by about 25% against measured oxides. That one was 1.6 to 1.8 times too high for five of nine films with much La or Zr, and only 0.4 to 0.6 of the four highest measured constants, those of Nb₂O₅, SrTa₂O₆, LaLuO₃ and a bismuth borate.", "electronic_dielectric_constant": 3.33, "static_dielectric_constant": 9.04, "mean_born_charges_e": {"Mg": 2.07, "N": -2.27, "O": -1.94, "Si": 3.11}}, "run_times": ["r²SCAN+rVV10 relaxation, perturbation theory with a field and Allen–Feldman sums in our DFT code, 6 runs (98 to 104 atoms): 365 to 548 s each on 16 vCPUs (AMD EPYC, Intel Xeon)."]}